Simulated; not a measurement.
{"formula": "LaRuAl11", "space_group": "C2/m", "property": "electric field gradients and quadrupole couplings", "method": {"name": "r²SCAN", "program": "dft", "known_error": "In our tests on 74 crystals, 83 quadrupole couplings of various elements lay typically 10% from the measured ones, and within 25% four times in five, though small ones can be far off."}, "notes": ["The gradients are for atoms at rest. Vzz is the tensor's principal value of largest size. A coupling is the size of eQVzz/h, for the isotope's tabulated quadrupole moment Q (Stone, IAEA, INDC(NDS)-0833, 2021). A site's number counts its element's sites in the structure's order."], "caution": "Some of these results are doubtful; see the notes after them.", "values": {"sites": {"La": {"Vzz_1e21_V_per_m2": -3.81, "asymmetry": 0.41, "isotope": "139La", "quadrupole_coupling_size_MHz": 19.0, "highest_NQR_line_MHz": 3.99}, "Ru": {"Vzz_1e21_V_per_m2": -0.89, "asymmetry": 0.69, "isotope": "101Ru", "quadrupole_coupling_size_MHz": 9.89, "highest_NQR_line_MHz": 2.75}, "Al1": {"Vzz_1e21_V_per_m2": -2.65, "asymmetry": 0.3, "Vzz_axis": "along a (towards a neighbouring Ru)", "isotope": "27Al", "quadrupole_coupling_size_MHz": 9.41, "highest_NQR_line_MHz": 2.77}, "Al2": {"Vzz_1e21_V_per_m2": 1.28, "asymmetry": 0.2, "Vzz_axis": "at 85° to its shortest bond (to Al)", "isotope": "27Al", "quadrupole_coupling_size_MHz": 4.53, "highest_NQR_line_MHz": 1.35}, "Al3": {"Vzz_1e21_V_per_m2": 2.09, "asymmetry": 0.8, "Vzz_axis": "at 85° to its shortest bond (to Ru)", "isotope": "27Al", "quadrupole_coupling_size_MHz": 7.41, "highest_NQR_line_MHz": 2.03}, "Al4": {"Vzz_1e21_V_per_m2": -1.75, "asymmetry": 0.66, "Vzz_axis": "at 43° to its shortest bond (to Al)", "isotope": "27Al", "quadrupole_coupling_size_MHz": 6.22, "highest_NQR_line_MHz": 1.74}}}, "structure": {"cell": {"a": 5.203, "b": 12.686, "c": 7.179, "beta": 110.42}, "sites": [["La", "2a", 0, 0, 0], ["Ru", "2d", 0, 0.5, 0.5], ["Al", "2c", 0, 0, 0.5], ["Al", "4e", 0.25, 0.25, 0], ["Al", "8j", 0.1111, 0.3895, 0.2323], ["Al", "8j", 0.1885, 0.174, 0.3609]], "relaxed_in": "r²SCAN", "starting_structure": "a calculated one from the Alexandria database"}, "ground_state": {"method": "r²SCAN", "program": "dft", "energy_above_hull_meV_per_atom": 34, "magnetic_order": "none"}, "notes_on_the_results": {"notes": ["By Löwdin's projections, Al1's p orbital along the axis of Vzz holds 0.80 electrons, and the two across it 0.71 each on average; Al3's p orbital along the axis of Vzz holds 0.67 electrons, and the two across it 0.74 each on average; Al4's p orbital along the axis of Vzz holds 0.74 electrons, and the two across it 0.65 each on average. These counts move charge from anions to cations, so they compare only between sites with like neighbours, and to about 0.03 electron. In our tests an imbalance of under 0.2 electron followed the gradient poorly.", "At La and Ru, a coarser mesh of k-points may change the gradient by up to a quarter, or by 0.04 × 10²¹ V/m² where it is small."]}, "run_times": {"this_property": ["r²SCAN single point with electric field gradients, 2 runs (13 atoms): 8 s (384 k-points) and 16 s (900 k-points) on 16 vCPUs (AMD EPYC).", "r²SCAN single point (13 atoms, 384 k-points): 12 s on 16 vCPUs (AMD EPYC).", "Together these used 9.6 vCPU-minutes."]}}